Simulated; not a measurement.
{"formula": "Y6PtIn2", "space_group": "P-62m", "property": "plasma frequency and Fermi velocity", "method": {"name": "r²SCAN", "program": "The DFT code and BoltzTraP2 26.3.1", "known_error": "In our tests on 28 metals, its plasma frequencies missed the measured ones by 13% in the median and were mostly too high, most of all in the magnets Fe and FeSn, at 1.7 and 2.6 times the measured."}, "notes": ["BoltzTraP2 interpolated the bands from 208 irreducible k-points. The sums over the Fermi surface are at 300 K, without spin–orbit coupling. The plasma frequency is Drude's, unscreened. All electrons are taken to have one mean free path λ, which isn't calculated. Correlations that make electrons heavier are left out.", "These are the figures of the magnetic order that is given, and can change much with that order.", "The remaining notes are on the crystal's structure and ground state.", "r²SCAN can give a metal moments that are too large, or that the real one lacks, and can choose the wrong order."], "values": {"plasma_frequency_eV": 2.69, "rms_fermi_velocity_1e5_m_per_s": 3.45, "resistivity_times_mean_free_path_1e-16_ohm_m2": 26.7, "lowest_plasma_frequency_eV": 1.47, "highest_plasma_frequency_eV": 4.18, "resistivity_times_mean_free_path_along_best_axis_1e-16_ohm_m2": 12.0, "resistivity_times_mean_free_path_along_worst_axis_1e-16_ohm_m2": 69.4, "spin_polarisation_of_current_percent": 10}, "structure": {"cell": {"a": 8.712, "c": 3.872}, "sites": [["Y", "3f", 0.4003, 0, 0], ["Y", "3g", 0.7556, 0, 0.5], ["Pt", "1a", 0, 0, 0], ["In", "2d", "1/3", "2/3", 0.5]], "relaxed_in": "r²SCAN", "starting_structure": "a calculated one from the Alexandria database"}, "ground_state": {"method": "r²SCAN", "program": "dft", "energy_above_hull_meV_per_atom": 14, "magnetic_order": "ferromagnetic"}, "notes_on_the_results": {"notes": ["The plasma frequency is 1.47 eV in the ab plane and 4.18 along c, with a root mean square of 2.69.", "The resistivity times λ is 69.4 × 10⁻¹⁶ Ω m² in the ab plane and 12.0 along c, with a harmonic mean of 26.7.", "The mean plasma frequency is 2.00 eV for the majority spin and 1.81 eV for the minority spin, which add in squares. In these sums the two spins have 0.53 and 0.13 states per eV and atom, with root-mean-square velocities of 2.85 and 5.24 × 10⁵ m/s. With one relaxation time, the current's spin polarisation is 10%, in favour of the majority spin."]}, "run_times": {"this_property": ["r²SCAN single point with band energies, 5 runs (9 atoms, 468 k-points, spin-polarised): from 25 s (bands at 42 k-points) to 64 s (bands at 320 k-points) on 16 vCPUs (AMD EPYC), summing to 3.5 min.", "BoltzTraP2, band interpolation and Boltzmann transport, 3 runs (9 atoms): from 5 s (14 bands, 42 irreducible k-points) to 6 s (15 bands, 208 irreducible k-points) on 4 vCPUs (AMD EPYC), summing to 16 s.", "Together these used 57 vCPU-minutes."]}}